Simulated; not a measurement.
{"formula": "Ho2NiAs2", "space_group": "P6_3/mmc", "property": "electric field gradients and quadrupole couplings", "method": {"name": "r²SCAN", "program": "our DFT code", "known_error": "In our tests on 74 crystals, 83 quadrupole couplings of various elements lay typically 10% from the measured ones, and within 25% four times in five, though small ones can be far off."}, "notes": ["The gradients are for atoms at rest. Vzz is the tensor's principal value of largest size. A coupling is the size of eQVzz/h, for the isotope's tabulated quadrupole moment Q (Stone, IAEA, INDC(NDS)-0833, 2021). A site's number counts its element's sites in the structure's order.", "The gradient at Ni is less sure than the known error says. In our repeats of gradients over 0.3 × 10²¹ V/m² that passed our other checks, our DFT code's and VASP's sizes differed by over a quarter at 17 of 48 sites of Ni and 12 of 44 of Ir, against 4% of all others.", "In our tests on five metals of lanthanides with 4f in the core, each relaxed in both codes, our DFT code's and VASP's gradients at atoms other than the lanthanide and Pt differed by up to a quarter, and small ones and their asymmetries by more.", "Any hyperfine field from the 4f moments of Ho is left out.", "The remaining notes are on the crystal's structure and ground state.", "Ho is calculated as trivalent, with its 4f electrons held in the core, so their moment and levels are left out. Its PAW file is pslibrary's, regenerated with an added f projector that was set by agreement with VASP."], "caution": "Some of these results are doubtful; see the notes after them.", "values": {"sites": {"Ho": {"Vzz_1e21_V_per_m2": null}, "Ni": {"Vzz_1e21_V_per_m2": 3.53, "asymmetry": 0.0, "isotope": "61Ni", "quadrupole_coupling_size_MHz": 13.8, "highest_NQR_line_MHz": 6.92}, "As1": {"Vzz_1e21_V_per_m2": 3.27, "asymmetry": 0.0, "Vzz_axis": "along c", "isotope": "75As", "quadrupole_coupling_size_MHz": 24.6, "highest_NQR_line_MHz": 12.3}, "As2": {"Vzz_1e21_V_per_m2": -4.21, "asymmetry": 0.0, "Vzz_axis": "along c", "isotope": "75As", "quadrupole_coupling_size_MHz": 31.7, "highest_NQR_line_MHz": 15.8}}}, "structure": {"cell": {"a": 4.06, "c": 14.126}, "sites": [["Ho", "4f", "1/3", "2/3", 0.6175], ["Ni", "2b", 0, 0, 0.25], ["As", "2a", 0, 0, 0], ["As", "2c", "1/3", "2/3", 0.25]], "relaxed_in": "r²SCAN", "starting_structure": "a calculated one from the Materials Project"}, "ground_state": {"method": "r²SCAN", "program": "our DFT code", "energy_above_hull_meV_per_atom": 27, "magnetic_order_without_4f_moments": "none"}, "notes_on_the_results": {"notes": ["In 10²¹ V/m², Vzz comes out as −1.42 (asymmetry 0.00) at Ho. That isn't given as a value, since the 4f electrons are frozen as a round shell, which leaves out their own gradient.", "By Löwdin's projections, As1's p orbital along the axis of Vzz holds 1.32 electrons, and the two across it 1.36 each on average; As2's p orbital along the axis of Vzz holds 1.41 electrons, and the two across it 1.31 each on average. These counts move charge from anions to cations, so they compare only between sites with like neighbours, and to about 0.03 electron. In our tests an imbalance of under 0.2 electron followed the gradient poorly.", "At Ni, a coarser mesh of k-points may change the gradient by up to a quarter, or by 0.04 × 10²¹ V/m² where it is small."]}, "run_times": {"this_property": ["Our DFT code, r²SCAN single point with electric field gradients, 2 runs (10 atoms): 10 s (1,280 k-points) and 17 s (2,400 k-points) on 16 vCPUs (AMD EPYC).", "Our DFT code, r²SCAN single point (10 atoms, 576 k-points): 33 s on 4 vCPUs (AMD EPYC).", "Together these used 9.4 vCPU-minutes."]}}